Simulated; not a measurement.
{"formula": "LiNd2Si2", "space_group": "P4/mbm", "property": "electric field gradients and quadrupole couplings", "method": {"name": "r²SCAN", "program": "our DFT code", "known_error": "These runs use our DFT code's usual PAW data, as the ground state did."}, "notes": ["The gradients are for atoms at rest. Vzz is the tensor's principal value of largest size. A coupling is the size of eQVzz/h, for the isotope's tabulated quadrupole moment Q (Stone, IAEA, INDC(NDS)-0833, 2021).", "The gradients are those of the magnetic state, whose order, uneven filling of the orbitals or slight distortion can give a site a gradient or an asymmetry that the structure's symmetry forbids. Where it makes a site's atoms differ, the largest is given. An NQR line leaves out the hyperfine field of that order, which would split it.", "In our tests on five metals of lanthanides with 4f in the core, each relaxed in both codes, our DFT code's and VASP's gradients at atoms other than the lanthanide and Pt differed by up to a quarter, and small ones and their asymmetries by more.", "Any hyperfine field from the 4f moments of Nd is left out.", "The remaining notes are on the crystal's structure and ground state.", "Nd is calculated as trivalent, with its 4f electrons held in the core, so their moment and levels are left out. Its PAW file is pslibrary's, regenerated with an added f projector that was set by agreement with VASP."], "caution": "Some of these results are doubtful; see the notes after them.", "structure": {"cell": {"a": 7.501, "c": 4.251}, "sites": [["Li", "2a", 0, 0, 0], ["Nd", "4h", 0.1805, 0.6805, 0.5], ["Si", "4g", 0.3868, 0.8868, 0]], "relaxed_in": "r²SCAN", "starting_structure": "a calculated one from the Materials Project"}, "values": {"sites": {"Li": {"Vzz_1e21_V_per_m2": 0.09, "asymmetry": 0.0, "Vzz_axis": "along c", "isotope": "7Li", "quadrupole_coupling_size_MHz": 0.091, "highest_NQR_line_MHz": 0.046}, "Nd": {"Vzz_1e21_V_per_m2": null}, "Si": {"Vzz_1e21_V_per_m2": 1.9, "asymmetry": 0.78}}}, "ground_state": {"method": "r²SCAN", "program": "our DFT code", "energy_above_hull_meV_per_atom": 40, "magnetic_order_without_4f_moments": "ferromagnetic", "kind_of_order_is_decided_in_this_method": false}, "notes_on_the_results": {"notes": ["In 10²¹ V/m², Vzz comes out as +14.4 (asymmetry 0.45) at Nd. That isn't given as a value, since the 4f electrons are frozen as a round shell, which leaves out their own gradient.", "At Si, a coarser mesh of k-points may change the gradient by up to a quarter, or by 0.04 × 10²¹ V/m² where it is small.", "The remaining notes are on the crystal's structure and ground state.", "The magnetic order is undecided, since no order with opposed spins was tried. DFT often gives a metal weak moments, outside its 4f shells, that the real one lacks, so this one's may not be real."]}, "run_times": {"this_property": ["Our DFT code, r²SCAN single point with electric field gradients (10 atoms, 1,664 k-points, spin-polarised): 4.1 min on 4 vCPUs (Intel Xeon).", "Our DFT code, r²SCAN single point with electric field gradients on a coarser k-mesh as a check (10 atoms, 784 k-points, spin-polarised): 2.8 min on 4 vCPUs (Intel Xeon).", "Together these used 27 vCPU-minutes."]}}